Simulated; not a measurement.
{"formula": "BaIr2Si9", "space_group": "C2/c", "property": "relaxed structure and formation energy", "method": {"name": "r²SCAN", "program": "dft", "known_error": "On alloys and other crystals with few anions or none in our tests, it missed measured formation enthalpies by 0.05 eV per atom and volumes by 1.5% on average. Its competing phases and elements may have used any of our builds. Put on one zero, their energies agreed within 0.13 meV per atom in nine of ten, but about one magnetic run in fifty ended in another state."}, "notes": ["A learned potential took the relaxation's first steps, and DFT finished it. No distortion of lower symmetry was looked for, except any that an order of spins or orbitals brings, so the crystal may be unstable against one.", "The values with spin–orbit coupling rest on a further run, with no atom moved. All the others leave it out.", "The hull is built from a list of measured and predicted phases of these elements, in the same method. Most of those were relaxed by a learned potential and then loosely by DFT, which in a few left the potential's cell as it was.", "In our tests the cohesive energies of 22 transition metals missed by 0.4 eV per atom on average, and a compound carries its elements' errors in proportion.", "A label such as Ir1 counts that element's sites, in the structure's order.", "The formation energy is relative to bcc Ba, fcc Ir and diamond Si.", "Our list of phases has no other structure of this formula, so none was compared.", "In an intermetallic compound, boride, carbide or silicide of a transition metal, the gap in r²SCAN can be too wide as well as too narrow."], "caution": "Some of these results are doubtful; see the notes after them.", "structure": {"cell": {"a": 6.244, "b": 21.378, "c": 6.245, "beta": 90.34}, "sites": [["Ba", "4e", 0, 0.1867, 0.25], ["Ir", "4e", 0, 0.5691, 0.25], ["Ir", "4e", 0, 0.932, 0.25], ["Si", "4e", 0, 0.7504, 0.25], ["Si", "8f", 0.0012, 0.3397, 0.9768], ["Si", "8f", 0.1278, 0.045, 0.1135], ["Si", "8f", 0.1288, 0.4556, 0.3873], ["Si", "8f", 0.2272, 0.1593, 0.7505]], "relaxed_in": "r²SCAN", "before_relaxation": {"source": "a guess, made by putting other elements into another crystal's structure, and relaxing or resizing it with learned potentials", "space_group": "C2/c", "cell": {"a": 6.243, "b": 21.333, "c": 6.25, "beta": 90.3}, "sites": [["Ba", "4e", 0, 0.1871, 0.25], ["Ir", "4e", 0, 0.5688, 0.25], ["Ir", "4e", 0, 0.9318, 0.25], ["Si", "4e", 0, 0.7501, 0.25], ["Si", "8f", 0.0022, 0.3397, 0.9767], ["Si", "8f", 0.1286, 0.045, 0.113], ["Si", "8f", 0.1298, 0.4552, 0.3879], ["Si", "8f", 0.2275, 0.1597, 0.7489]]}}, "values": {"formation_energy_eV_per_atom": -0.426, "energy_above_hull_meV_per_atom": 0, "cohesive_energy_eV_per_atom": 5.28, "band_gap_eV": 0.42, "gap_is_direct": false, "least_direct_gap_eV": 0.58, "density_g_per_cm3": 6.17, "volume_Å3_per_atom": 17.37, "magnetic_order": "none", "formation_energy_with_spin_orbit_eV_per_atom": -0.42, "band_gap_with_spin_orbit_eV": 0.41, "least_direct_gap_with_spin_orbit_eV": 0.56, "dimensions_of_bonding": 3, "is_polar": false, "nearest_neighbours_Å": {"Si–Si": 2.34, "Ir–Si": 2.41, "Ba–Si": 3.25}, "neighbours": {"Ba": "18 Si at 3.25 to 3.71 Å [2 more Si at 4.44 Å]", "Ir1 and Ir2": "8 Si at 2.41 to 2.69 Å", "Si1": "4 Si at 2.39 Å and 4 Ba (2 at 3.40 and 2 at 3.41 Å)", "Si2 and Si5": "5 Si (3 at 2.39 to 2.43 and 2 at 2.74 to 2.84 Å), 1 Ir at 2.41 Å and 3 Ba at 3.47 to 3.71 Å [more Si from 3.39 Å]", "Si3": "2 Si at 2.34 and 2.44 Å, 3 Ir (1 at 2.45, 1 at 2.52 and 1 at 2.68 Å) and 1 Ba at 3.25 Å [1 more Si at 2.87 Å]", "Si4": "4 Si (2 at 2.34 to 2.44 and 2 at 2.74 to 2.76 Å) and 3 Ir (1 at 2.47, 1 at 2.53 and 1 at 2.69 Å)"}, "lowest_mixture_of_other_formulas": [{"formula": "Ir3Si5", "space_group": "P2_1/c", "share_of_atoms": 0.444, "formation_energy_eV_per_atom": -0.666, "structure_is_from": "the Materials Project"}, {"formula": "Si", "share_of_atoms": 0.306}, {"formula": "BaSi2", "space_group": "Pnma", "share_of_atoms": 0.25, "formation_energy_eV_per_atom": -0.456, "structure_is_from": "the Materials Project"}], "energy_above_that_mixture_meV_per_atom": -16}, "notes_on_the_results": {"notes": ["With a gap as narrow as this crystal's, r²SCAN can put the wrong valley lowest, as it does in Ge.", "The relaxed crystal is itself among the listed phases, one built by analogy with a form of BaRh₂Si₉.", "No moments survive from a start with parallel spins.", "The band gap is indirect, from a point near k = (0.03, 0, 0.3) to a point near k = (0.03, 1, 0.2). The least direct gap lies at a point near k = (0.03, 0, 0.34). Here k is in the reciprocal axes of the conventional cell."]}, "run_times": {"relaxation_and_ground_state": ["The learned potential PET-MAD, first guess at the structure, which DFT may not use (24 atoms): 14 s on 4 vCPUs (AMD EPYC).", "r²SCAN single point, 2 runs (24 atoms): 17 s (36 k-points) and 21 s (24 k-points, spin-polarised) on 4 vCPUs (AMD EPYC).", "r²SCAN single point (24 atoms, 96 k-points): 13 s on 16 vCPUs (AMD EPYC).", "r²SCAN relaxation (24 atoms, 48 k-points, 6 steps): 14 s on 16 vCPUs (AMD EPYC).", "r²SCAN single point with band energies, 3 runs (24 atoms, 60 k-points): from 14 s (bands at 22 k-points) to 22 s (bands at 118 k-points) on 16 vCPUs (AMD EPYC), summing to 51 s.", "r²SCAN+SOC single point with band energies (24 atoms, 36 k-points, bands at 13 k-points): 23 s on 16 vCPUs (AMD EPYC).", "Together these used 30 vCPU-minutes."]}}